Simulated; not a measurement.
{"step": "MoCl5* → MoCl4* + Cl*", "covered_by": "Si*, 21 in the cell, or 16.9 a nm²", "face": "tetragonal MoSi₂(112)", "about": "Part of a network of reactions for the thermal atomic layer deposition of MoSi2 on itself. The slab was cut from the crystal at rev-vdW-DF2's lattice (a = 3.215, c = 7.867 Å), and is 8.3 Å thick, with its lowest 57% of atoms held and Si outermost. In rev-vdW-DF2 it had the lowest surface energy of 19 endings of 9 low-index faces that aren't polar, each in its smallest cell, at chemical potentials midway between those of the film's equilibria with its two neighbouring solids. In rev-vdW-DF2's tests of this slab with Cl, CO and an adatom, a finer k-mesh than the energies' moved an energy of adsorption by up to 0.02 eV (1.8%), a wider cell (where the site was the same) by 0.03 eV (2.3%), and more held layers by 0.09 eV (7.4%), where the percentages are of those energies' mean size. Its outer atoms shift off their symmetric places, in patterns that lie within 0.02 eV a cell of one another. The film is taken to be this form of the crystal, though it may grow in another, or be amorphous.", "method": "Plane-wave PAW DFT in our DFT code. rev-vdW-DF2 made the structures and vibrations, from starts that learned potentials proposed, and r²SCAN+rVV10, optB88-vdW and RPBE are single points on those structures. optB88-vdW is close kin to rev-vdW-DF2, so their agreement shows little. RPBE has no dispersion, so it binds large fragments too weakly, to the slab and to each other. A star marks what is adsorbed. Energies are electronic, with no zero-point energy unless they say so. PET-MAD ran with D3 dispersion. The slab is Mo24Si60, with its lowest 48 atoms held, in a cell of 1.24 nm² by 27.5 Å, with a dipole correction. Its k-mesh is 2×2 shifted for structures and 3×3 for energies, which are extrapolated from a Gaussian smearing of 0.2 eV. Each energy had a search for lower electronic states. rev-vdW-DF2's also tested for a magnet, and the other methods have spin only where it found one. In a bond or a structure the slab's atoms are marked (s) and the layer's (l), and z is from the slab's highest atom under the layer alone. Atoms count as bonded within 1.22 times the sum of their covalent radii plus 0.1 Å, and hollows of different stacking aren't told apart. Wavenumbers are with the slab held still, so by the reduced mass the stretch of a bond to one of its atoms is too low, by up to about half where that atom is much the lighter. The layer is held still too, so the stretch of a heavy atom's bond to one of its light atoms can be several times too low. The layer serves as the surface. Its atoms stay near their places in the lowest arrangement found in which all touch the slab, and none of the slab's moves by over about 1.8 Å. Each energy is taken against that layer alone. Whatever the equation names is added to the whole layer. Whether such a layer would form, or last at a process's temperature, isn't tested here. Each reactant and product is at its lowest found, in a cell of its own with the whole layer.", "the_layer_alone_in_rev-vdW-DF2": {"copies_by_their_bonds": {"Si to 1 Si": 10, "Si to 1 Mo and 2 Si": 5, "Si to 1 Mo and 3 Si": 2, "no bond to the slab": 2, "Si to 1 Mo and 1 Si": 1, "Si to 1 Mo and 4 Si": 1}, "contacts_of_bonding_length_between_copies": {"Si–Si": 33}, "it_rebuilds_the_face": "It moves atoms of the slab by up to about 1.6 Å."}, "search": "The learned potential PET-MAD began 18 scans and 40 guesses with the bonds half made, and refined the lowest. DFT tried 3 of its lowest paths, and a lower one may exist. Moves between sites are taken to be faster than the step.", "known_errors": ["Against 15 barriers of small molecules on Ru, Rh, Ir and NiAl, derived from measurements (three are those of functionals that match molecular beams, one of them RPBE), the mean absolute error was 0.41 eV (46% of the mean size) in rev-vdW-DF2, 0.50 (55%) in r²SCAN+rVV10, 0.35 (39%) in optB88-vdW and 0.16 (18%) in RPBE. On average rev-vdW-DF2 put the 7 from the gas 0.56 eV (77%) too low, the 5 splittings on the surface 0.29 eV (31%) too low and the 3 recombinations 0.28 eV (22%) too high. In rev-vdW-DF2, 29 differences between them of over 0.2 eV (0.87 on average) were 58% off, and 86% had the right sign. So rev-vdW-DF2 missed our pass mark (0.2 eV and 25%, with differences under 50% off and 85% right in sign). RPBE met it. Trends between faces are barely tested. No measured case had a halogen, a precursor or a large ligand, or was on Mo or a silicide.", "In all 26 whole reactions that were checked against tabulated enthalpies (of metal halides, carbonyls and RuO₄), all four methods put the way from the gaseous precursor to the film too far uphill, by a mean 1.6 to 1.9 eV a molecule (47% to 57% of the mean size). Their spread doesn't show this error, and how it's shared among the steps is unknown.", "That check is of clean faces. Among spectators only two values were checked, water's binding among O on Ru and CO's barrier to burning among O on Rh (with 0.44 of a layer, against the measured 0.5), and the mean absolute error was 0.18 eV (20% of the mean size) in rev-vdW-DF2, 0.33 (37%) in r²SCAN+rVV10, 0.18 (21%) in optB88-vdW and 0.27 (30%) in RPBE. These are too few for a pass.", "A lower arrangement may exist. A fragment that is no step's reactant has seldom had such a start.", "Of 161 random states and tops on covered faces, a search twice as long from another seed found one lower by over 0.1 eV for 29 (18%), by 1.12 eV at most, and only a higher one for 25. It found one for 1 of the 2 that had none.", "In 14 random cases with no spin in the narrower cells, VASP's r²SCAN+rVV10 gave the saddles' heights over their two ends within 0.008 eV of this program's on average (1.0% of their mean size), and 0.04 eV at worst."], "outcome": "The top is a saddle that was converged on DFT's forces, with a negative curvature along its mode. DFT relaxations from its two sides gave the structures before and after it. Those could stop at 0.05 eV/Å, so either may be a shelf and no true minimum.", "top_above_the_reactants_eV": {"covered": {"r²SCAN+rVV10": 0.84, "optB88-vdW": 0.5, "RPBE": 0.75}, "clean": {"rev-vdW-DF2": 0.09, "r²SCAN+rVV10": -0.04, "optB88-vdW": 0.01, "RPBE": -0.14}}, "top_above_the_free_molecule_eV": {"covered": {"rev-vdW-DF2": -2.64, "r²SCAN+rVV10": -2.99, "optB88-vdW": -2.68, "RPBE": -1.06, "range": "1.93 eV, 82% of their mean size (0.35 eV without RPBE)", "signs": "agree"}, "clean": {"rev-vdW-DF2": -3.4, "r²SCAN+rVV10": -3.79, "optB88-vdW": -3.44, "RPBE": -2.05}}, "top_above_the_products_eV": {"covered": {"rev-vdW-DF2": 1.65, "r²SCAN+rVV10": 1.56, "optB88-vdW": 1.67, "RPBE": 1.46, "range": "0.21 eV, 13% of their mean size (0.11 eV without RPBE)"}}, "reaction_energy_eV": {"covered": {"rev-vdW-DF2": -1.18, "r²SCAN+rVV10": -0.72, "optB88-vdW": -1.17, "RPBE": -0.71, "range": "0.47 eV, 50% of their mean size (0.46 eV without RPBE)", "signs": "agree"}}, "rise_of_the_top_from_the_clean_face_eV": {"r²SCAN+rVV10": 0.8, "RPBE": 0.98, "signs": "agree"}, "rates": {"about": "By transition-state theory, at kT/h over the highest in free energy of the top and the two sides, with no tunnelling, diffusion or count of equivalent paths. Where two fragments meet, a constant is per site, and is to be multiplied by both coverages. The adsorbate's atoms vibrate harmonically on a rigid slab, with imaginary modes and those under 50 cm⁻¹ raised to that, which understates the entropy of what is loosely bound. They leave out the layer's own vibrations and the entropy of its arrangements.", "°C": [200, 300, 400], "forward": {"rev-vdW-DF2_zero_point_change_to_the_top_eV": -0.01, "rev-vdW-DF2_prefactor_over_the_top_at_300_°C_per_s": "8.8e+12", "log10_rate_constant_per_s": {"rev-vdW-DF2": [8.0, 8.9, 9.5], "r²SCAN+rVV10": [4.1, 5.7, 6.8], "optB88-vdW": [7.8, 8.7, 9.3], "RPBE": [5.1, 6.5, 7.4], "range": [3.9, 3.2, 2.7], "range_without_RPBE": [3.9, 3.2, 2.7]}}, "backward": {"rev-vdW-DF2_zero_point_change_to_the_top_eV": -0.02, "rev-vdW-DF2_prefactor_over_the_top_at_300_°C_per_s": "1.7e+13", "log10_rate_constant_per_s": {"rev-vdW-DF2": [-4.2, -1.1, 1.0], "r²SCAN+rVV10": [-3.2, -0.3, 1.7], "optB88-vdW": [-4.4, -1.3, 0.9], "RPBE": [-2.2, 0.5, 2.4], "range": [2.2, 1.8, 1.5], "range_without_RPBE": [1.2, 1.0, 0.8]}}, "from_the_gas": {"about": "Of an ideal gas that is trapped at every collision, and then either leaves or takes this step, on 15 sites a nm².", "collisions_per_site_and_s_at_10_Pa": [4900.0, 4400.0, 4100.0], "log10_chance_per_collision": {"rev-vdW-DF2": [0.0, 0.0, 0.0], "r²SCAN+rVV10": [0.0, 0.0, 0.0], "optB88-vdW": [0.0, 0.0, 0.0], "RPBE": [0.0, 0.0, 0.0], "range": [0.0, 0.0, 0.0], "range_without_RPBE": [0.0, 0.0, 0.0]}}}, "in_rev-vdW-DF2": {"apart": {"MoCl5*": "Mo to 2 Si; Cl to 1 Si (×3)", "MoCl4*": "Mo to 3 Si; Cl to 1 Si (×2)", "Cl*": "Cl to 1 Si"}, "along_the_path": {"before": {"eV_against_the_top_on_the_structures_mesh": -0.32, "parting_Mo1–Cl4_Å": 2.54, "bonded": "Mo to 2 Si; Cl to 1 Si (×2)"}, "top": {"eV_against_the_top_on_the_structures_mesh": 0.0, "parting_Mo1–Cl4_Å": 3.47, "bonded": "Mo to 2 Si; Cl to 1 Si (×2)"}, "after": {"eV_against_the_top_on_the_structures_mesh": -0.24, "parting_Mo1–Cl4_Å": 4.06, "bonded": "Mo to 2 Si; Cl to 1 Si (×2)"}}, "at_the_top": {"bonds_to_the_slab_Å": {"Mo1–Si(l)": [2.52, 2.57], "Cl2–Si(l)": [2.26], "Cl4–Si(l)": [2.13]}, "own_bonds_Å": {"Mo1–Cl2": 2.52, "Mo1–Cl3": 2.38, "Mo1–Cl5": 2.38, "Mo1–Cl6": 2.3}, "bader_charge_e": -1.57, "bader_charges_e": {"Mo1": 1.33, "Cl2": -0.64, "Cl3": -0.55, "Cl4": -0.69, "Cl5": -0.55}, "work_function_eV": {"the_layer_alone": 4.62, "with_it": 5.66}, "moment_of_the_cell_μB": 1.62, "wavenumbers_cm-1": "44i 35 51 57 69 74 76 94 99 132 136 154 189 240 269 298 299 364", "structure_Å": "Mo1 0.00 0.00 4.35; Cl2 2.45 -0.02 3.74; Cl3 -0.05 2.36 4.06; Cl4 -3.29 0.51 5.33; Cl5 -0.31 -2.36 4.37; Cl6 0.63 0.04 6.56; Si(l) -2.33 0.28 3.44; Si(l) -0.23 -0.45 1.83; Si(l) 3.33 -0.91 1.86"}}, "notes": ["Where a top lies below the reactants or the products, the barrier is only the rise to the higher of those."], "doubts": ["Some of these results are doubtful; see the notes after them."], "notes_on_the_results": {"doubts": ["MoCl5* moves distant atoms of the slab or the layer by up to 0.94 Å, so its energy may include a change of the face itself.", "In rev-vdW-DF2 2 of 5 starts of MoCl5* on the clean face didn't stay as they were. The lowest of those became MoCl* + 4 Cl*, 2.13 eV below the given state, which may be short-lived.", "MoCl4* moves distant atoms of the slab or the layer by up to 0.58 Å, so its energy may include a change of the face itself.", "Cl* moves distant atoms of the slab or the layer by up to 0.56 Å, so its energy may include a change of the face itself.", "The top moves distant atoms of the slab or the layer by up to 0.57 Å, so its energy may include a change of the face itself."]}, "run_times": ["a search for a fragment's layers with the learned potential PET-MAD (113 atoms): 2,237 s on 16 vCPUs (AMD EPYC).", "anneals by molecular dynamics, and relaxations with a learned potential, and not DFT (105 atoms): 147 s on one shared H100.", "relaxations with a learned potential, and not DFT (105 atoms): 1 s on one shared H100.", "rev-vdW-DF2 relaxation of a slab in our DFT code, 5 runs (105 atoms): 83 to 155 s each on 16 vCPUs (AMD EPYC).", "rev-vdW-DF2 single point on a slab in our DFT code, with a search for lower electronic states, 5 runs (105 atoms): 18 to 430 s each on 16 vCPUs (AMD EPYC, Intel Xeon).", "a search for a fragment's poses with the learned potential PET-MAD (111 atoms): 1,329 s on 16 vCPUs (AMD EPYC).", "a search for a step's saddles with the learned potential PET-MAD (111 atoms): 975 s on 16 vCPUs (AMD EPYC).", "rev-vdW-DF2 search for a saddle and its ends in our DFT code, with the learned potential PET-MAD choosing the steps (111 atoms): 2,399 s on 16 vCPUs (Intel Xeon).", "r²SCAN+rVV10 single point on a slab in our DFT code, with a search for lower electronic states, 2 runs (105 atoms): 276 to 304 s each on 16 vCPUs (Intel Xeon).", "optB88-vdW single point on a slab in our DFT code, with a search for lower electronic states, 2 runs (105 atoms): 37 to 90 s each on 16 vCPUs (AMD EPYC, Intel Xeon).", "RPBE single point on a slab in our DFT code, with a search for lower electronic states, 2 runs (105 atoms): 45 to 46 s each on 16 vCPUs (Intel Xeon).", "rev-vdW-DF2 single point on a slab in our DFT code, with a search for lower electronic states (111 atoms): 342 s on 32 vCPUs (Intel Xeon).", "r²SCAN+rVV10 single point on a slab in our DFT code, with a search for lower electronic states (111 atoms): 476 s on 32 vCPUs (Intel Xeon).", "optB88-vdW single point on a slab in our DFT code, with a search for lower electronic states (111 atoms): 222 s on 32 vCPUs (Intel Xeon).", "RPBE single point on a slab in our DFT code, with a search for lower electronic states (111 atoms): 194 s on 32 vCPUs (Intel Xeon).", "rev-vdW-DF2 force constants of an adsorbate by finite differences in our DFT code (111 atoms): 643 s on 16 vCPUs (AMD EPYC)."]}